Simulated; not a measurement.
{"formula": "PtSi3P2", "space_group": "P1", "property": "point defect", "of": {"defect": "S on P's site", "site": ["P", "1a", 0.6423, 0.9778, 0.7593]}, "method": {"name": "HSE06 supercell at one k-point, with the atoms held where r²SCAN left them after a search in PBEsol, and corrected for its size", "program": "VASP 6.6.1, with our DFT code for the band gap and the permittivities, and pydefect 0.10.1 for the correction"}, "notes": ["This method can miss carriers that trap themselves on low-spin Co in its oxides, so it may miss one on Pt here, and a shallow level may in truth be deep.", "Only the nearest neighbours are listed, so longer bonds may be left out.", "A shallow level's depth isn't the hybrid's own, since the model takes its mass and permittivity from the study in r²SCAN."], "caution": "Some of these results are doubtful; see the notes after them.", "structure": {"cell": {"a": 4.868, "b": 5.502, "c": 8.104, "alpha": 91.51, "beta": 93.48, "gamma": 108.03}, "sites": [["Pt", "1a", 0, 0, 0], ["Pt", "1a", 0.1471, 0.283, 0.442], ["Si", "1a", 0.2045, 0.7375, 0.8379], ["Si", "1a", 0.3245, 0.0389, 0.2457], ["Si", "1a", 0.5012, 0.3092, 0.6743], ["Si", "1a", 0.7083, 0.6155, 0.1107], ["Si", "1a", 0.8134, 0.2471, 0.1961], ["Si", "1a", 0.8156, 0.8932, 0.5152], ["P", "1a", 0.339, 0.403, 0.9203], ["P", "1a", 0.4431, 0.682, 0.3273], ["P", "1a", 0.6423, 0.9778, 0.7593], ["P", "1a", 0.9427, 0.5554, 0.6046]], "relaxed_in": "r²SCAN", "starting_structure": "a calculated one from the Materials Project"}, "values": {"host_band_gap_eV": 1.02, "stable_charges": [1, 0], "transition_levels": [{"charges": "+1/0", "above_valence_band_eV": 1.01, "below_conduction_band_eV": 0.01, "kind": "shallow donor"}]}, "ground_state": {"method": "r²SCAN", "program": "our DFT code", "energy_above_hull_meV_per_atom": 0, "magnetic_order": "none"}, "notes_on_the_results": {"notes": ["Charges from +1 to −1 were calculated, in a supercell of 48 atoms whose images lie 9.7 Å apart. There, at one mean-value k-point, away from Γ, VASP relaxed 13 defect structures with PBEsol, and then, with r²SCAN, the best at each charge that the defect held. A relaxation stops, often at its first step in the second functional, once it is predicted to gain under 4 meV more in the first or 8 meV in the second, and that gain is counted. One that runs out of steps may have up to 50 meV left. The size correction (after Kumagai and Oba) uses a static permittivity of 17.3 to 18.7 by axis. Of three sites it is on the one that is lowest at a charge of +1, by 0.04 and 0.08 eV in PBEsol. Its other charges were started only there, and on another site its levels may differ. Of the four sites that P has, only three were calculated.", "VASP then ran HSE06 on three of the defect's structures and on the perfect cell, with the atoms held. Those are the states that were stable in r²SCAN or might become so, and the hybrid hasn't tested any other charge. The valence-band top is the perfect cell's highest level, moved by r²SCAN's step from its k-point to the true top, and the gap of 1.0 eV is HSE06's by our DFT code. These values leave out spin–orbit coupling, which narrows the ground state's gap by 0.02 eV.", "As the Fermi level rises through the gap, the defect's charge goes from +1 to 0. (+1/0) is shallow: no deeper state of its electron was found, and a hydrogen-like model with a calculated band mass of 0.25 free-electron masses binds it by roughly 0.01 eV. No negative state was found to be stable in the gap (though the crossing (+1/−1) lies only 0.12 eV inside the conduction band).", "Counting from the valence-band top, the study from r²SCAN's energies, in the same gap, has (+1/0) shallow, about 0.01 eV from the conduction-band bottom by a hydrogen-like model.", "At a charge of +1, it has 3 Si at 2.25 to 2.33 Å and 1 Pt at 2.67 Å, where P had 3 Si at 2.25 to 2.29 Å and 1 Pt at 2.51 Å.", "In HSE06 some of the charge is in a band at a charge of 0, so that state is left out.", "These further numbers aren't settled. A state at a charge of 0 isn't counted, since some of the charge is in a band. If it is counted, then by HSE06's own states, at +1, 0 and −1, (+1/0) lies 0.16 eV inside the conduction band. The energy of so spread an electron depends on the cell. At its one k-point, the perfect crystal's lowest empty level lies 0.61 eV above the conduction-band bottom, and the electron gains up to 0.16 eV by exchange with itself.", "The remaining notes are on the crystal's structure and ground state.", "At its size, the gap in r²SCAN is typically 20 to 40% too narrow, by our tests, and can be under half the real one."], "on_the_method": {"known_error": "Twenty donors' levels were 0.13 eV from measured ones on average, but the eight deeper than 0.1 eV were 0.3 off and the worst 1.2."}}, "run_times": {"this_property": ["Our DFT code, r²SCAN single point (12 atoms, 48 k-points): 16 s on 4 vCPUs (AMD EPYC).", "Our DFT code, HSE06 single point with band energies (12 atoms, 80 k-points, bands at 7 k-points): 3.8 min on 16 vCPUs (AMD EPYC).", "Our DFT code, r²SCAN single point with band energies (12 atoms, 96 k-points, bands at 4 k-points): 19 s on 4 vCPUs (AMD EPYC).", "Our DFT code, r²SCAN DFPT Γ-point phonons, permittivity and Born charges with their ground state (12 atoms, 120 k-points, further k-points of its own for the field's response): 2.0 min on 16 vCPUs (AMD EPYC).", "pydefect, finite-size charge corrections, 14 runs: 2 to 3 s each on 4 vCPUs (AMD EPYC), summing to 29 s.", "Its runs, timed or not, include those on the perfect crystal, and the semilocal search for the defect's structures."]}}